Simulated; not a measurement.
{"formula": "Ti4MnIr3", "space_group": "I4/mmm", "property": "magnetic ground state among collinear orders", "method": {"name": "r²SCAN", "program": "dft", "known_error": "On metals of V to Ni other than oxides and halides in our tests, it told rightly whether a magnet has a net moment or is an antiferromagnet in 82 of 96, made strong magnets' net moments 14% too large on average, and gave moments to 13 of 22 that have no magnetic order. Its competing phases and elements may have used any of our builds. Put on one zero, their energies agreed within 0.13 meV per atom in nine of ten, but about one magnetic run in fifty ended in another state."}, "notes": ["The values leave out spin–orbit coupling."], "structure": {"cell": {"a": 4.263, "c": 12.695}, "sites": [["Ti", "8g", 0, 0.5, 0.1203], ["Mn", "2a", 0, 0, 0], ["Ir", "2b", 0, 0, 0.5], ["Ir", "4e", 0, 0, 0.2428]], "relaxed_in": "r²SCAN", "starting_structure": "a calculated one from the Alexandria database"}, "values": {"magnetic_order": "none", "kind_of_order_is_decided_in_this_method": true, "net_moment_μB_per_formula_unit": 0.0}, "ground_state": {"method": "r²SCAN", "program": "dft", "energy_above_hull_meV_per_atom": 42}, "notes_on_the_results": {"notes": ["No lower state came from starting with parallel or opposed spins."]}}